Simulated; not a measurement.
{"formula": "La2Ga2Si", "space_group": "Cmcm", "property": "orbital make-up of the electronic states", "method": {"name": "r²SCAN, with Löwdin's projections of the states", "program": "our DFT code", "known_error": "In our tests on 61 crystals, our DFT code and VASP agreed within 0.05 eV on a centre and 1 point on a share nine times in ten, but another choice of orbitals often changes a share by 10 to 60% of itself, and typically moves a centre by 0.1 eV, or by 0.3 for an early metal's d and 0.7 for a metal's p."}, "notes": ["Our DFT code projects the states on free atoms' orbitals, made orthogonal by Löwdin's method, and our own script averages over energy, so counts and shares are approximate.", "A shell's centre is the mean energy of the middle 80% of its filled states, over all its element's atoms, and its marks are the means around their 10% and 90% points. Its count includes its share of the bonds, so a formally empty shell has one too.", "Energies are from the Fermi level, and states are counted down to −12 eV, or −17 for La 5d, Ga 4s, Ga 4p and Si 3p. A shell may have gaps between its marks, so its centre is a mean and needn't be a level. Weight in a distant band can pull a mark far out, and the centre too.", "Densities of states are of both spins, and are converged to about 5%, except beside narrow peaks and in dips. Those at the Fermi level are averaged over about 0.1 eV, so beside a steep edge they take in its tail.", "The rest of the states lies in shells that aren't named, such as most elements' outer s, or in no orbital, as between the atoms. Most metals' empty p shells aren't projected on, so their neighbours' counts and shares take in part of that weight.", "The d shell of La is wide enough to take in part of the neighbours' states, so its weight in the filled states and at the Fermi level can be too high.", "The f shell of La is empty in the free atom, so its count is mixed in from other states, and its weight in the filled states and at the Fermi level depends much on the projection.", "The remaining notes are on the crystal's structure and ground state.", "r²SCAN can give a metal moments that are too large, or that the real one lacks, and can choose the wrong order."], "caution": "The crystal's structure or ground state is in some doubt; see the notes after the results.", "values": {"filled_shells": {"La 5d": {"electrons_per_atom": 2.1, "centre_eV": -1.79, "lower_mark_eV": -6.6, "upper_mark_eV": -0.2}, "La 4f": {"electrons_per_atom": 0.1, "centre_eV": -1.51, "lower_mark_eV": -4.8, "upper_mark_eV": -0.2}, "Ga 4s": {"electrons_per_atom": 1.0, "centre_eV": -6.69, "lower_mark_eV": -8.9, "upper_mark_eV": -3.4}, "Ga 4p": {"electrons_per_atom": 2.2, "centre_eV": -2.54, "lower_mark_eV": -7.3, "upper_mark_eV": -0.5}, "Si 3p": {"electrons_per_atom": 2.9, "centre_eV": -2.26, "lower_mark_eV": -5.3, "upper_mark_eV": -1.0}}, "states_at_the_fermi_level_per_eV_per_atom": 0.47, "mean_states_per_eV_per_atom_in_ranges_from_the_fermi_level": {"−1.5 to 0 eV": 0.64, "−0.3 to 0 eV": 0.61, "0 to 0.3 eV": 0.41, "0 to 1.5 eV": 0.5}, "shares_at_the_fermi_level_percent": {"La 5d": 58, "Ga 4p": 26, "La 4f": 5, "Si 3p": 5, "Ga 4s": 1, "the rest": 4}, "states_at_the_fermi_level_per_eV_per_atom_of_its_element": {"La 5d": 0.67, "La 4f": 0.064, "Ga 4s": 0.015, "Ga 4p": 0.3, "Si 3p": 0.12}}, "structure": {"cell": {"a": 4.163, "b": 26.423, "c": 4.482}, "sites": [["La", "4c", 0, 0.0732, 0.25], ["La", "4c", 0, 0.7043, 0.25], ["Ga", "4c", 0, 0.3828, 0.25], ["Ga", "4c", 0, 0.4773, 0.25], ["Si", "4c", 0, 0.8295, 0.25]], "relaxed_in": "r²SCAN", "starting_structure": "a calculated one from the Open Quantum Materials Database"}, "ground_state": {"method": "r²SCAN", "program": "our DFT code", "energy_above_hull_meV_per_atom": 9, "magnetic_order": "ferromagnetic", "kind_of_order_is_decided_in_this_method": false}, "notes_on_the_results": {"notes": ["Within 1.5 eV of the Fermi level the density of states, per eV and atom and averaged over about 0.1 eV, is highest (1.05) at the upper end of that range. Within 1.5 eV of the Fermi level it is lowest (0.39) at +0.25 eV.", "The remaining notes are on the crystal's structure and ground state.", "The magnetic order is undecided, since the lowest states are too close to rank with confidence."]}, "run_times": {"this_property": ["Our DFT code, r²SCAN single point with density of states (10 atoms, 648 k-points, 3,840-point k-mesh for the density of states, spin-polarised): 3.0 min on 16 vCPUs (AMD EPYC)."]}}